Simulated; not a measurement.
{"formula": "Rb2KTlCl6", "space_group": "P2_1/c", "property": "spin–orbit splittings at the band edges", "method": {"name": "r²SCAN with spin–orbit coupling", "program": "dft", "known_error": "In our tests on 11 semiconductors with no atom heavier than tellurium, r²SCAN's split-off energies were typically 5% under the measured ones (in Carrier and Wei, arXiv:cond-mat/0403409), while its gaps are usually too narrow, and its spin splittings have had only one test against measurement (Sakano et al., arXiv:1205.3005)."}, "notes": ["The bands, and so the gap, were made self-consistent with spin–orbit coupling, with no atom moved.", "The crystal has an inversion, which with time reversal keeps every level twofold, so no band's spins are split.", "Coordinates of k are in the reciprocal axes of the conventional cell.", "The remaining notes are on the crystal's structure and ground state.", "The gap of a halide in r²SCAN+rVV10 is typically 25 to 35% too narrow, by our tests."], "values": {"r²SCAN_gap_without_the_coupling_eV": 3.08, "r²SCAN_gap_with_the_coupling_eV": 3.07, "valence_top_at": "zone-boundary point k = (0, 0.5, 0.5)", "conduction_bottom_at": "Γ", "valence_spin_splitting_meV": 0, "valence_spin_splitting_coefficient_α_eV_Å": 0, "conduction_spin_splitting_meV": 0, "conduction_spin_splitting_coefficient_α_eV_Å": 0}, "structure": {"cell": {"a": 7.334, "b": 7.919, "c": 12.982, "beta": 124.19}, "sites": [["Rb", "4e", 0.2235, 0.0797, 0.7525], ["K", "2a", 0, 0, 0], ["Tl", "2d", 0.5, 0, 0.5], ["Cl", "4e", 0.1599, 0.1731, 0.4535], ["Cl", "4e", 0.2809, 0.717, 0.449], ["Cl", "4e", 0.3676, 0.0252, 0.2692]], "relaxed_in": "r²SCAN+rVV10", "starting_structure": "a calculated one from the Alexandria database"}, "ground_state": {"method": "r²SCAN+rVV10", "program": "dft", "energy_above_hull_meV_per_atom": 15, "magnetic_order": "none"}, "notes_on_the_results": {"notes": ["Without the coupling, neither edge is a threefold level that lies clear of the other bands, so no split-off energy is given."]}, "run_times": {"this_property": ["r²SCAN single point (20 atoms, 18 k-points): 20 s on 4 vCPUs (Intel Xeon).", "r²SCAN single point (20 atoms, 72 k-points): 18 s on 16 vCPUs (Intel Xeon).", "r²SCAN single point with band energies, 2 runs (20 atoms, 18 k-points): 8 s (bands at 34 k-points) and 28 s (bands at 69 k-points) on 16 vCPUs.", "r²SCAN+SOC single point with band energies (20 atoms, 18 k-points, with a search for the band edges over many further k-points): 37 s on 16 vCPUs (Intel Xeon).", "Together these used 26 vCPU-minutes."]}}